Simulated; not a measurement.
{"subject": "A step of wet etching: the Si–Si bond of SiH₂(OH)–SiH₂BH₃⁻, attacked in water by peracetic acid, as an oxidant, with 3 further water molecules", "context": "The cluster is a free molecule that stands for one site of boron-doped silicon, with no lattice to hold it. The etchant is met in mixtures of HF, H₂O₂ and acetic acid. Clusters and etchants are crossed systematically, so this needn't be a workable etch, and one step's rate isn't a film's etch rate.", "cluster_smiles": "[BH3-][SiH2:2][SiH2:1]O", "etchant_smiles": "[OH:3][O:4]C(C)=O", "numbered_atoms": "1 is the centre, 2 leaves it, and 3 or an atom like it attacks, and parts from 4. Protons on N, O, S and halogens are free to move, so the names are of the starting forms.", "total_charge": -1, "method": {"search": "A learned potential (OrbMol-v2), with a correction for the solvent that we fitted to DFT, searched at random for the complexes, intermediates and saddles, with protons passing directly or by way of the other molecules. It kept only paths on which the named etchant breaks the named bond, though a water may bind the centre too, and which leave the cluster's other bonds whole. So an attack by another of the molecules, on another bond or on a capping group may be faster. Most of that search ran on a quicker network that we taught to copy the potential, which then refined the lowest. A further search sought only a 1,2-shift, in which the oxidant's O binds one end of the bond, and the other end moves on to it as the oxidant splits. All structures are closed shells, so no path by way of radicals, or of the solid's own electrons and holes, was searched.", "structures_and_vibrations": "B3LYP-D4 in PySCF, in a C-PCM continuum of water with SMD's radii (but at least 2 Å for metals), then converged the lowest candidates, followed each saddle downhill to both its ends by relaxations in short steps, and gave the vibrations, by differences of its forces. Its basis is def2-SVP on H to F, and def2-TZVP on heavier atoms without the main groups' f functions, with diffuse functions on N, chalcogens and halogens. Every structure, vibration and energy here is from DFT or beyond. ", "energies": "Final energies are single points by PySCF, in the def2-TZVPD basis with density fitting, in SMD's continuum of water at 25 °C, with SMD18's radii for Br and I and at least 2 Å for each metal. Elements past Kr have def2's scalar-relativistic core potentials, and there is no other relativity, no spin–orbit coupling and no counterpoise correction. The second continuum is C-PCM, with 1.2 times the van der Waals radii (1.32 Å for H, and at least 2.4 Å for metals) and no surface tensions. The values in a vacuum are on the same structures. There most ions with two or more negative charges don't bind their last electrons, which only the basis holds in. CCSD(T) is a composite estimate of its basis limit in a vacuum, with ωB97M-V's solvation energy added: Hartree–Fock in quadruple zeta, MP2's correlation extrapolated from triple and quadruple zeta (both by PySCF), and Psi4's DLPNO-CCSD(T) less its local MP2 in triple zeta, with its normal cut-offs, but for a tight one on pairs and looser ones on triples. The bases are jun-cc-pV(n+d)Z for H, B to F and Al to Cl, cc-pwCVnZ for the d block, and aug-cc-pwCVnZ less its highest diffuse shell for the heavier p block, with core potentials from Cu on. The d block's outer cores and the heavier p block's d shells are correlated, and other cores are frozen. On 14 small reactions of ours, the local approximation was 0.014 eV (0.6% of their mean size) from canonical CCSD(T) on average, and at most 0.04 eV (3%), and bound every complex a little too weakly.", "charges_and_bond_orders": "Charges, Wiberg's bond orders (both in intrinsic atomic orbitals) and frontier levels are ωB97M-V's in SMD. Atoms are numbered by their lines in that point's own structure, and angles are in degrees.", "free_energies": "A free energy adds to each method's energy the zero-point and thermal terms of a rigid rotor and harmonic oscillator, with Grimme's free-rotor entropy for soft modes, at 1 mol/L. Each state is the lowest arrangement that was found for it, with no symmetry number or entropy of conformers, so values are for one bond. Changes of conformer and of hydrogen bonds, the moves of protons away from an intermediate's centre or within the reactants' and products' complexes, and a metal's uptake of water are all taken to be fast.", "barriers_and_rates": "The barrier is the largest rise in free energy along the path, from the separate reactants, their complex, or any intermediate that is reached before that rise's top. B3LYP-D4, with estimated thermal terms, judges which minima off the path are so reached. But where such a minimum seemed deep enough to raise the barrier, and its way in lay within about 30 kJ/mol of that top, ωB97M-V at 25 °C settles it for all methods. Every method's barrier is along the path that is lowest by ωB97M-V, which needn't be its own lowest. Rates are Eyring's, with no tunnelling or recrossing. The continuum is that of pure water at 25 °C at every temperature, which is a rough stand-in for a hot or concentrated bath, and its own entropy is counted in the energy. Bringing molecules together costs a gas's entropy here, so a barrier from the separate reactants probably grows too fast with temperature, by roughly 15 kJ/mol in 100 K, and these rates give no reliable activation energy."}, "known_errors": "These calculations missed their check against measurements, in every method. On 31 measured rates of molecules in water, ωB97M-V's barriers are 13 kJ/mol (17%) off on average, which is over a hundredfold in rate. It orders 49 of 53 clearly different pairs of molecules' rates rightly, but its differences are about as far off as the measured ones are large. Against 19 etch rates of Si, Ge and their compounds, each taken as one site's barrier, it's 27 kJ/mol (30%) off, and orders only 16 of 21 clear pairs rightly, so it doesn't predict selectivities. Its 22 activation energies are 30 kJ/mol (51%) too low on average. No molecule tested an oxidation, fluoride's attack on Si, or any bond of Si or Ge but Si–O, and nothing tested HfO₂, ZrO₂, a low-k film or any III–V compound but AlN. For Si–Si and Si–H bonds, ωB97M-V's barriers are 4 kJ/mol (5%) off on average against five etch rates of silicon, in baths with no oxidant. In our oxidations by peroxides, ωB97M-V is on average 14 kJ/mol (about 12% of the barrier) above CCSD(T) at 100 highest saddles whose O–O is over 1.7 Å, by up to 49, but on average level with it at 292 shorter ones. So a barrier with a long O–O is probably too high, and its choice between two mechanisms with unlike O–O lengths is unreliable. The products' complex is the lowest oxidised form that was found, which may lie further steps beyond the last saddle. In our own tests, three new searches in place of the one, with an earlier and less thorough way of following them up, moved 102 barriers by 4 kJ/mol (6%) on average, 13 of them by over 10, and by at most 26. Converging and vibrating the structures again in a triple-zeta basis on every atom moved 21 smaller cases' barriers by 1.2 kJ/mol (1.4%) on average, and by at most 4. The forces leave out the grid's response. Adding it, on a finer grid, moved 34 structures' free energies by 0.3 kJ/mol on average (0.4% of a typical barrier), and by at most 3.", "separate_reactants": {"about": "The zero of every level is the cluster alone at 1 mol/L, and the etchant together with its waters at 1 mol/L, each in the continuum.", "cluster": {"centre": "Si3", "centre's_charge": 0.82, "centre's_neighbours": [{"atoms": "Si3–Si2", "group": "SiH₂(B), which leaves", "length_ang": 2.347, "bond_order": 0.97, "charge": 0.3}, {"atoms": "Si3–O4", "group": "OH", "length_ang": 1.688, "bond_order": 0.72, "charge": -0.92, "hydrogen_bonds_accepted": 0, "angle_from_the_leaving_atom": 109}, {"atoms": "Si3–H10", "group": "H", "length_ang": 1.498, "bond_order": 0.9, "charge": -0.2, "angle_from_the_leaving_atom": 112}, {"atoms": "Si3–H11", "group": "H", "length_ang": 1.491, "bond_order": 0.92, "charge": -0.17, "angle_from_the_leaving_atom": 118}], "highest_filled_eV": -8.47, "lowest_empty_eV": 0.913, "imaginary_modes_counted_as_real_per_cm": ["18i"]}, "etchant_with_its_waters": {"molecules": "C₂H₄O₃ + 3 H₂O", "highest_filled_eV": -11.032}}, "mechanism": "oxidation in several steps", "lowest_path_found": [{"point": "the reactants' complex", "molecules": "C₂H₄O₃ + BSi₂H₈O⁻ + 3 H₂O", "free_energy_at_25_C_kJ_per_mol": {"ωB97M-V": 20.4, "PBE0-D3(BJ)": 17.3, "r²SCAN-D4": 17.0, "LC-ωPBE-D3(BJ)": 20.7, "ωB97M-V in C-PCM": 21.4}, "energy_without_thermal_terms_by_ωB97M-V_kJ_per_mol": -42.1, "centre": "Si3", "centre's_charge": 0.8, "centre's_neighbours": [{"atoms": "Si3–Si2", "group": "SiH₂(B), which leaves", "length_ang": 2.356, "bond_order": 0.97, "charge": 0.3}, {"atoms": "Si3–O4", "group": "OH", "length_ang": 1.678, "bond_order": 0.73, "charge": -0.89, "hydrogen_bonds_accepted": 1, "angle_from_the_leaving_atom": 114}, {"atoms": "Si3–H18", "group": "H", "length_ang": 1.499, "bond_order": 0.9, "charge": -0.19, "angle_from_the_leaving_atom": 110}, {"atoms": "Si3–H19", "group": "H", "length_ang": 1.492, "bond_order": 0.93, "charge": -0.17, "angle_from_the_leaving_atom": 115}]}, {"point": "saddle 1", "what": "Between the two ends of its descents, Si3–O5 forms.", "unstable_mode_per_cm": "80i", "that_mode_mostly_changes": ["Si3–O5"], "free_energy_at_25_C_kJ_per_mol": {"ωB97M-V": 96.5, "PBE0-D3(BJ)": 89.9, "r²SCAN-D4": 82.6, "LC-ωPBE-D3(BJ)": 100.4, "ωB97M-V in C-PCM": 97.8}, "energy_without_thermal_terms_by_ωB97M-V_kJ_per_mol": 28.8, "centre": "Si3", "centre's_charge": 0.78, "centre's_neighbours": [{"atoms": "Si3–Si2", "group": "SiH₂(B), which leaves", "length_ang": 2.355, "bond_order": 0.95, "charge": 0.32}, {"atoms": "Si3–O4", "group": "OH₂", "length_ang": 1.771, "bond_order": 0.57, "charge": -0.72, "hydrogen_bonds_accepted": 0, "angle_from_the_leaving_atom": 117}, {"atoms": "Si3–O5", "group": "O(O)", "length_ang": 2.284, "bond_order": 0.21, "charge": -0.56, "hydrogen_bonds_accepted": 1, "angle_from_the_leaving_atom": 83}, {"atoms": "Si3–H18", "group": "H", "length_ang": 1.483, "bond_order": 0.93, "charge": -0.15, "angle_from_the_leaving_atom": 128}, {"atoms": "Si3–H19", "group": "H", "length_ang": 1.517, "bond_order": 0.84, "charge": -0.23, "angle_from_the_leaving_atom": 99}]}, {"point": "intermediate 1", "what": "an adduct", "molecules": "BSi₂C₂H₁₂O₄⁻ + 3 H₂O", "free_energy_at_25_C_kJ_per_mol": {"ωB97M-V": 40.8, "PBE0-D3(BJ)": 44.2, "r²SCAN-D4": 40.5, "LC-ωPBE-D3(BJ)": 45.3, "ωB97M-V in C-PCM": 43.6}, "energy_without_thermal_terms_by_ωB97M-V_kJ_per_mol": -14.6, "centre": "Si3", "centre's_charge": 0.75, "centre's_neighbours": [{"atoms": "Si3–Si2", "group": "SiH₂(B), which leaves", "length_ang": 2.361, "bond_order": 0.95, "charge": 0.33}, {"atoms": "Si3–O4", "group": "OH₂", "length_ang": 2.366, "bond_order": 0.19, "charge": -0.75, "hydrogen_bonds_accepted": 0, "angle_from_the_leaving_atom": 87}, {"atoms": "Si3–O5", "group": "O(O)", "length_ang": 1.783, "bond_order": 0.55, "charge": -0.51, "hydrogen_bonds_accepted": 1, "angle_from_the_leaving_atom": 94}, {"atoms": "Si3–H18", "group": "H", "length_ang": 1.484, "bond_order": 0.92, "charge": -0.16, "angle_from_the_leaving_atom": 121}, {"atoms": "Si3–H19", "group": "H", "length_ang": 1.481, "bond_order": 0.92, "charge": -0.17, "angle_from_the_leaving_atom": 122}]}, {"point": "saddle 2", "what": "Between the two ends of its descents, Si2–O5 forms, Si3–O6 forms, Si3–Si2 breaks and O5–O6 breaks.", "unstable_mode_per_cm": "490i", "that_mode_mostly_changes": ["O5–O6", "Si2–O5"], "free_energy_at_25_C_kJ_per_mol": {"ωB97M-V": 91.2, "PBE0-D3(BJ)": 80.6, "r²SCAN-D4": 51.8, "LC-ωPBE-D3(BJ)": 112.4, "ωB97M-V in C-PCM": 99.2}, "energy_without_thermal_terms_by_ωB97M-V_kJ_per_mol": 46.4, "centre": "Si3", "centre's_charge": 0.87, "centre's_neighbours": [{"atoms": "Si3–Si2", "group": "SiH₂(B), which leaves", "length_ang": 2.443, "bond_order": 0.75, "charge": 0.38}, {"atoms": "Si3–O4", "group": "OH₂", "length_ang": 2.023, "bond_order": 0.33, "charge": -0.73, "hydrogen_bonds_accepted": 0, "angle_from_the_leaving_atom": 89}, {"atoms": "Si3–O5", "group": "O(O)", "length_ang": 1.725, "bond_order": 0.65, "charge": -0.56, "hydrogen_bonds_accepted": 0, "angle_from_the_leaving_atom": 76}, {"atoms": "Si3–O6", "group": "O(C)(O)", "length_ang": 2.876, "bond_order": 0.07, "charge": -0.36, "hydrogen_bonds_accepted": 1, "angle_from_the_leaving_atom": 108}, {"atoms": "Si3–H18", "group": "H", "length_ang": 1.484, "bond_order": 0.9, "charge": -0.18, "angle_from_the_leaving_atom": 128}, {"atoms": "Si3–H19", "group": "H", "length_ang": 1.484, "bond_order": 0.89, "charge": -0.19, "angle_from_the_leaving_atom": 118}], "other_changing_bonds": [{"atoms": "Si2–O5", "length_ang": 2.636, "bond_order": 0.14}, {"atoms": "O5–O6", "length_ang": 1.685, "bond_order": 0.68}]}, {"point": "the products' complex", "molecules": "BSi₂H₈O₂⁻ + C₂H₄O₂ + 3 H₂O", "free_energy_at_25_C_kJ_per_mol": {"ωB97M-V": -516.7, "PBE0-D3(BJ)": -495.7, "r²SCAN-D4": -504.5, "LC-ωPBE-D3(BJ)": -507.3, "ωB97M-V in C-PCM": -521.4}, "energy_without_thermal_terms_by_ωB97M-V_kJ_per_mol": -587.4, "centre": "Si3", "centre's_charge": 1.36, "centre's_neighbours": [{"atoms": "Si3–Si2", "group": "SiH₂(B)(O), which leaves", "length_ang": 3.108, "bond_order": 0, "charge": 0.93}, {"atoms": "Si3–O4", "group": "OH", "length_ang": 1.651, "bond_order": 0.76, "charge": -0.9, "hydrogen_bonds_accepted": 1}, {"atoms": "Si3–O5", "group": "O(Si)", "length_ang": 1.638, "bond_order": 0.74, "charge": -1.0, "hydrogen_bonds_accepted": 1}, {"atoms": "Si3–H18", "group": "H", "length_ang": 1.48, "bond_order": 0.88, "charge": -0.2}, {"atoms": "Si3–H19", "group": "H", "length_ang": 1.478, "bond_order": 0.88, "charge": -0.19}]}], "barrier": {"at_25_C_kJ_per_mol": {"ωB97M-V": 96.5, "PBE0-D3(BJ)": 89.9, "r²SCAN-D4": 82.6, "LC-ωPBE-D3(BJ)": 112.4, "ωB97M-V in C-PCM": 99.2}, "range_over_the_methods_kJ_per_mol": 29.8, "that_range_as_percent_of_ωB97M-V's_barrier": 31, "by_ωB97M-V_it_runs": "from the separate reactants to saddle 1", "its_parts_by_ωB97M-V_kJ_per_mol": {"energy_in_a_vacuum": -10.7, "the_continuum": 39.4, "zero_point_energy": 8.2, "thermal_enthalpy": -5.2, "minus_T_times_entropy": 64.8}, "the_same_rise_by_the_structures'_B3LYP-D4_kJ_per_mol": 89.6}, "rates": [{"celsius": 25, "barrier_by_ωB97M-V_kJ_per_mol": 96.5, "log10_of_the_rate_per_second_with_1_mol_per_L_of_etchant": {"ωB97M-V": -4.1, "PBE0-D3(BJ)": -2.9, "r²SCAN-D4": -1.7, "LC-ωPBE-D3(BJ)": -6.9, "ωB97M-V in C-PCM": -4.6}, "log10_of_the_dilute_rate_constant_from_the_separate_reactants_by_ωB97M-V_L_per_mol_s": -4.1}, {"celsius": 80, "barrier_by_ωB97M-V_kJ_per_mol": 108.4, "log10_of_the_rate_per_second_with_1_mol_per_L_of_etchant": {"ωB97M-V": -3.2, "PBE0-D3(BJ)": -2.2, "r²SCAN-D4": -1.1, "LC-ωPBE-D3(BJ)": -5.0, "ωB97M-V in C-PCM": -3.4}}], "another_path": {"mechanism": "oxidation in several steps", "points": ["the reactants' complex", {"point": "saddle 3", "what": "Between the two ends of its descents, Si3–O5 forms, H21 moves from O5 to O11 and H27 moves from O11 to O10.", "unstable_mode_per_cm": "135i", "that_mode_mostly_changes": ["O11–H27", "O10–H27"], "free_energy_at_25_C_kJ_per_mol": {"ωB97M-V": 89.2, "PBE0-D3(BJ)": 82.9, "r²SCAN-D4": 75.0, "LC-ωPBE-D3(BJ)": 88.9, "ωB97M-V in C-PCM": 100.9}, "energy_without_thermal_terms_by_ωB97M-V_kJ_per_mol": 32.4, "centre": "Si3", "centre's_charge": 0.83, "centre's_neighbours": [{"atoms": "Si3–Si2", "group": "SiH₂(B), which leaves", "length_ang": 2.35, "bond_order": 0.96, "charge": 0.28}, {"atoms": "Si3–O4", "group": "OH", "length_ang": 1.756, "bond_order": 0.59, "charge": -0.97, "hydrogen_bonds_accepted": 0, "angle_from_the_leaving_atom": 102}, {"atoms": "Si3–O5", "group": "O(O)", "length_ang": 2.197, "bond_order": 0.25, "charge": -0.51, "hydrogen_bonds_accepted": 1, "angle_from_the_leaving_atom": 87}, {"atoms": "Si3–H18", "group": "H", "length_ang": 1.497, "bond_order": 0.88, "charge": -0.21, "angle_from_the_leaving_atom": 115}, {"atoms": "Si3–H19", "group": "H", "length_ang": 1.488, "bond_order": 0.91, "charge": -0.19, "angle_from_the_leaving_atom": 123}], "other_changing_bonds": [{"atoms": "O5–H21", "length_ang": 1.51, "bond_order": 0.2}, {"atoms": "O10–H27", "length_ang": 1.113, "bond_order": 0.52}, {"atoms": "O11–H21", "length_ang": 1.033, "bond_order": 0.64}, {"atoms": "O11–H27", "length_ang": 1.333, "bond_order": 0.32}]}, {"point": "intermediate 2", "what": "an adduct", "molecules": "BSi₂C₂H₁₁O₄²⁻ + H₃O⁺ + 2 H₂O", "free_energy_at_25_C_kJ_per_mol": {"ωB97M-V": 86.1, "PBE0-D3(BJ)": 78.9, "r²SCAN-D4": 65.7, "LC-ωPBE-D3(BJ)": 91.0, "ωB97M-V in C-PCM": 94.0}, "energy_without_thermal_terms_by_ωB97M-V_kJ_per_mol": 21.2, "centre": "Si3", "centre's_charge": 0.87, "centre's_neighbours": [{"atoms": "Si3–Si2", "group": "SiH₂(B), which leaves", "length_ang": 2.371, "bond_order": 0.91, "charge": 0.28}, {"atoms": "Si3–O4", "group": "OH", "length_ang": 1.746, "bond_order": 0.61, "charge": -0.84, "hydrogen_bonds_accepted": 1, "angle_from_the_leaving_atom": 123}, {"atoms": "Si3–O5", "group": "O(O)", "length_ang": 1.914, "bond_order": 0.37, "charge": -0.53, "hydrogen_bonds_accepted": 1, "angle_from_the_leaving_atom": 85}, {"atoms": "Si3–H18", "group": "H", "length_ang": 1.499, "bond_order": 0.88, "charge": -0.21, "angle_from_the_leaving_atom": 123}, {"atoms": "Si3–H19", "group": "H", "length_ang": 1.557, "bond_order": 0.78, "charge": -0.3, "angle_from_the_leaving_atom": 93}], "imaginary_modes_counted_as_real_per_cm": ["9i"]}, {"point": "saddle 4", "what": "Between the two ends of its descents, Si2–O5 forms, Si3–Si2 breaks, O5–O6 breaks, H25 moves from O10 to O6 and H28 moves from O11 to O10.", "unstable_mode_per_cm": "403i", "that_mode_mostly_changes": ["O5–O6", "Si2–O5", "Si3–O5"], "free_energy_at_25_C_kJ_per_mol": {"ωB97M-V": 97.9, "PBE0-D3(BJ)": 84.2, "r²SCAN-D4": 57.3, "LC-ωPBE-D3(BJ)": 111.6, "ωB97M-V in C-PCM": 106.3}, "energy_without_thermal_terms_by_ωB97M-V_kJ_per_mol": 34.3, "centre": "Si3", "centre's_charge": 0.92, "centre's_neighbours": [{"atoms": "Si3–Si2", "group": "SiH₂(B), which leaves", "length_ang": 2.407, "bond_order": 0.83, "charge": 0.29}, {"atoms": "Si3–O4", "group": "OH", "length_ang": 1.744, "bond_order": 0.6, "charge": -0.85, "hydrogen_bonds_accepted": 1, "angle_from_the_leaving_atom": 125}, {"atoms": "Si3–O5", "group": "O(O)", "length_ang": 1.819, "bond_order": 0.46, "charge": -0.54, "hydrogen_bonds_accepted": 1, "angle_from_the_leaving_atom": 80}, {"atoms": "Si3–H18", "group": "H", "length_ang": 1.498, "bond_order": 0.87, "charge": -0.22, "angle_from_the_leaving_atom": 122}, {"atoms": "Si3–H19", "group": "H", "length_ang": 1.552, "bond_order": 0.76, "charge": -0.29, "angle_from_the_leaving_atom": 89}], "other_changing_bonds": [{"atoms": "Si2–O5", "length_ang": 2.765, "bond_order": 0.1}, {"atoms": "O5–O6", "length_ang": 1.574, "bond_order": 0.81}, {"atoms": "O10–H28", "length_ang": 1.55, "bond_order": 0.18}, {"atoms": "O11–H28", "length_ang": 1.028, "bond_order": 0.65}]}, "the products' complex"], "barrier_at_25_C_kJ_per_mol": {"ωB97M-V": 97.9, "PBE0-D3(BJ)": 84.2, "r²SCAN-D4": 75.0, "LC-ωPBE-D3(BJ)": 111.6, "ωB97M-V in C-PCM": 106.3}}, "a_third_path": {"mechanism": "oxidation in one step", "points": ["the reactants' complex", {"point": "saddle 5", "what": "Between the two ends of its descents, Si2–O5 forms, Si3–O5 forms, Si3–Si2 breaks, O5–O6 breaks, H25 moves from O10 to O9, H26 moves from O12 to O10 and H30 moves from O5 to O12.", "unstable_mode_per_cm": "572i", "that_mode_mostly_changes": ["O5–O6", "Si3–O5", "Si2–O5"], "free_energy_at_25_C_kJ_per_mol": {"ωB97M-V": 104.1, "PBE0-D3(BJ)": 85.5, "r²SCAN-D4": 49.1, "LC-ωPBE-D3(BJ)": 127.5, "ωB97M-V in C-PCM": 103.7}, "energy_without_thermal_terms_by_ωB97M-V_kJ_per_mol": 34.6, "centre": "Si3", "centre's_charge": 0.86, "centre's_neighbours": [{"atoms": "Si3–Si2", "group": "SiH₂(B), which leaves", "length_ang": 2.431, "bond_order": 0.79, "charge": 0.34}, {"atoms": "Si3–O4", "group": "OH", "length_ang": 1.675, "bond_order": 0.72, "charge": -0.9, "hydrogen_bonds_accepted": 1, "angle_from_the_leaving_atom": 122}, {"atoms": "Si3–O5", "group": "OH(O)", "length_ang": 2.213, "bond_order": 0.24, "charge": -0.4, "hydrogen_bonds_accepted": 0, "angle_from_the_leaving_atom": 74}, {"atoms": "Si3–H18", "group": "H", "length_ang": 1.486, "bond_order": 0.9, "charge": -0.18, "angle_from_the_leaving_atom": 119}, {"atoms": "Si3–H19", "group": "H", "length_ang": 1.507, "bond_order": 0.84, "charge": -0.21, "angle_from_the_leaving_atom": 91}], "other_changing_bonds": [{"atoms": "Si2–O5", "length_ang": 2.816, "bond_order": 0.1}, {"atoms": "O5–O6", "length_ang": 1.664, "bond_order": 0.73}, {"atoms": "O5–H30", "length_ang": 1.025, "bond_order": 0.67}]}, "the products' complex"], "barrier_at_25_C_kJ_per_mol": {"ωB97M-V": 104.1, "PBE0-D3(BJ)": 85.5, "r²SCAN-D4": 49.1, "LC-ωPBE-D3(BJ)": 127.5, "ωB97M-V in C-PCM": 103.7}}, "net_reaction": {"about": "That bond's reaction with the neutral reagent, between separate molecules in the continuum with no explicit water, each at 1 mol/L but for water, which is pure. The path's own products may differ from these, as by taking up water. Against eight measured equilibria, ωB97M-V's net reactions are 28 kJ/mol (109%) too favourable for the four in which HF replaces a borate's OH, and 6 (47%) off on average for the rest.", "smiles": "CC(=O)OO + [BH3-][SiH2][SiH2]O >> CC(=O)O + [BH3-][SiH2]O[SiH2]O", "free_energy_at_25_C_kJ_per_mol": {"ωB97M-V": -537.1, "PBE0-D3(BJ)": -507.8, "r²SCAN-D4": -515.4, "LC-ωPBE-D3(BJ)": -526.9, "CCSD(T)": -542.8, "ωB97M-V in C-PCM": -538.2}, "energy_without_thermal_terms_by_ωB97M-V_kJ_per_mol": -549.9}, "other_saddles_or_held_points": {"about": "These are the structures' own B3LYP-D4 energies, with no thermal terms, above the reactants' complex. None is on the paths above.", "list": [{"between": ["the reactants' complex", "the products' complex"], "is_a_saddle": true, "energy_kJ_per_mol": 105.1, "changing_bonds_ang": ["Si–Si 2.37", "Si–O 1.92", "Si–O 2.71", "O–O 1.59", "O–H 1.55", "O–H 1.02"]}, {"between": ["the reactants' complex", "a side reaction's product"], "is_a_saddle": true, "energy_kJ_per_mol": 106.9, "changing_bonds_ang": ["Si–O 1.98", "Si–H 1.69", "Si–O 1.82", "Si–H 2.15"]}]}, "starts_in_the_search": 15626, "series": ["SiH₂(OH) bound to a substituted Si, in which what changes is the group that leaves", "SiH₂(OH)–SiH₂BH₃⁻ with each etchant"], "structures_ang": {"the separate cluster": ["B 1.819 0.455 -0.061", "Si -0.033 0.964 0.572", "Si -1.610 -0.534 -0.311", "O -1.011 -2.109 -0.207", "H 2.673 1.171 0.474", "H 1.856 0.582 -1.291", "H 2.007 -0.731 0.244", "H -0.547 2.323 0.180", "H -0.265 0.930 2.059", "H -1.901 -0.240 -1.750", "H -2.943 -0.623 0.352", "H -0.045 -2.188 -0.261"], "the reactants' complex": ["B -2.568 -0.976 2.039", "Si -0.749 -0.584 2.834", "Si 1.112 -1.335 1.598", "O 0.949 -1.166 -0.063", "O 3.114 1.839 -1.494", "O 2.060 2.001 -0.540", "C 0.825 1.868 -1.072", "C -0.229 2.117 -0.041", "O 0.635 1.594 -2.241", "O -1.883 0.577 -2.857", "O 3.070 -0.760 -1.645", "O -1.522 -1.470 -1.037", "H -2.721 -0.272 1.034", "H -3.444 -0.696 2.864", "H -2.628 -2.172 1.736", "H -0.477 -1.239 4.163", "H -0.463 0.864 3.119", "H 1.366 -2.782 1.895", "H 2.396 -0.639 1.906", "H 0.039 -1.279 -0.461", "H 3.180 0.825 -1.565", "H -0.753 3.048 -0.309", "H 0.194 2.208 0.966", "H -0.955 1.293 -0.074", "H -1.885 0.278 -3.779", "H -1.009 1.009 -2.730", "H 2.279 -0.966 -1.076", "H 3.817 -1.207 -1.219", "H -2.048 -1.218 -0.250", "H -1.701 -0.760 -1.701"], "saddle 1": ["B -0.197 2.531 -2.124", "Si -1.637 2.255 -0.722", "Si -2.135 -0.006 -0.288", "O -0.905 -1.201 -0.729", "O -0.694 0.308 1.457", "O -0.598 -0.572 2.602", "C 0.040 -1.711 2.392", "C 0.205 -2.520 3.642", "O 0.457 -2.062 1.288", "O 1.736 1.048 0.590", "O 0.580 -0.638 -2.643", "O 2.781 -0.807 -1.108", "H -0.427 1.801 -3.097", "H -0.224 3.710 -2.489", "H 0.918 2.270 -1.663", "H -3.001 2.716 -1.163", "H -1.427 2.993 0.566", "H -2.984 -0.573 0.787", "H -2.975 -0.314 -1.513", "H -0.287 -1.465 0.030", "H 1.472 1.649 -0.131", "H 1.283 -2.632 3.838", "H -0.214 -3.523 3.471", "H -0.280 -2.048 4.504", "H 0.864 0.728 0.960", "H 3.606 -0.436 -1.456", "H -0.300 -0.982 -1.584", "H 0.410 0.315 -2.801", "H 2.467 -0.154 -0.428", "H 1.465 -0.679 -2.185"], "intermediate 1": ["B 1.036 1.412 -2.358", "Si -0.164 1.807 -0.783", "Si -0.929 -0.059 0.445", "O -2.603 -0.304 -1.208", "O 0.364 0.041 1.669", "O 0.264 -1.053 2.627", "C 0.061 -0.637 3.903", "C -0.065 0.827 4.169", "O 0.001 -1.523 4.734", "O 1.148 -1.833 -2.473", "O 2.912 -0.284 0.464", "O -1.510 -1.787 -3.185", "H 2.003 0.737 -1.979", "H 0.397 0.786 -3.205", "H 1.449 2.474 -2.831", "H -1.443 2.526 -1.110", "H 0.446 2.678 0.280", "H -2.123 0.033 1.320", "H -0.706 -1.447 -0.022", "H -2.940 0.522 -1.587", "H 1.305 -0.866 -2.437", "H -0.220 0.979 5.243", "H -0.909 1.242 3.598", "H 0.842 1.350 3.833", "H 1.256 -2.129 -1.556", "H -1.857 -2.692 -3.175", "H 2.064 -0.184 0.947", "H 2.718 0.082 -0.416", "H -2.239 -0.825 -1.974", "H -0.557 -1.872 -2.931"], "saddle 2": ["B 1.538 2.825 -1.528", "Si -0.155 2.623 -0.442", "Si -0.639 0.272 0.012", "O -1.667 0.192 -1.728", "O 0.191 0.799 1.429", "O 0.558 -0.419 2.534", "C 1.847 -0.697 2.580", "C 2.135 -1.875 3.485", "O 2.714 -0.101 1.954", "O -2.644 -2.265 -2.153", "O -0.357 1.136 -3.857", "O -1.477 -2.433 2.837", "H 1.626 1.985 -2.430", "H 1.543 3.964 -2.006", "H 2.488 2.669 -0.756", "H -1.455 3.023 -1.088", "H -0.172 3.418 0.824", "H -1.865 -0.320 0.605", "H 0.303 -0.747 -0.514", "H -2.033 -0.721 -1.903", "H -2.012 -2.939 -1.856", "H 1.391 -1.969 4.287", "H 3.145 -1.773 3.905", "H 2.098 -2.788 2.869", "H -3.437 -2.421 -1.616", "H -2.136 -2.159 2.181", "H -1.193 0.484 -2.559", "H 0.412 1.549 -3.406", "H -0.776 -1.757 2.760", "H 0.028 0.445 -4.418"], "the products' complex": ["B 0.436 1.637 -3.550", "Si -0.976 2.191 -2.263", "Si -1.778 -0.507 -0.944", "O -0.509 -1.512 -0.625", "O -1.286 1.054 -1.016", "O -0.509 -0.119 3.101", "C -0.326 -1.414 2.975", "C -0.724 -2.207 4.186", "O 0.129 -1.933 1.952", "O 2.785 0.489 0.420", "O 1.913 -0.791 -1.826", "O 0.350 1.412 1.234", "H 1.535 1.607 -2.982", "H 0.153 0.525 -4.010", "H 0.472 2.476 -4.458", "H -2.334 2.436 -2.861", "H -0.721 3.440 -1.471", "H -2.775 -0.627 0.143", "H -2.325 -0.923 -2.253", "H -0.229 -1.606 0.322", "H 2.536 -0.012 -0.400", "H -1.798 -2.057 4.376", "H -0.180 -1.835 5.068", "H -0.518 -3.273 4.035", "H 3.111 -0.185 1.036", "H -0.174 0.428 2.294", "H 1.661 -0.036 -2.396", "H 1.057 -1.114 -1.464", "H 1.241 1.088 0.941", "H -0.218 1.368 0.434"], "saddle 3": ["B -1.827 0.643 -2.558", "Si -1.011 -1.086 -1.875", "Si -1.684 -1.534 0.332", "O -3.244 -2.301 0.083", "O 0.160 -0.528 0.976", "O 1.315 -1.367 0.850", "C 2.352 -0.796 0.245", "C 3.504 -1.748 0.108", "O 2.368 0.362 -0.152", "O -0.092 3.101 1.654", "O 0.364 1.071 2.934", "O 0.533 2.313 -0.660", "H -1.332 0.980 -3.640", "H -1.682 1.555 -1.729", "H -3.045 0.461 -2.688", "H 0.487 -1.177 -1.952", "H -1.441 -2.283 -2.689", "H -2.132 -0.342 1.118", "H -1.135 -2.653 1.145", "H -3.846 -1.803 -0.491", "H 0.294 0.353 2.194", "H 4.410 -1.268 0.506", "H 3.319 -2.697 0.625", "H 3.664 -1.938 -0.965", "H 0.125 2.807 0.671", "H -1.038 3.327 1.687", "H 0.075 2.200 2.287", "H -0.326 0.865 3.585", "H -0.250 1.947 -1.128", "H 1.116 1.536 -0.473"], "intermediate 2": ["B 1.405 2.553 -1.364", "Si -0.581 2.364 -0.990", "Si -1.432 0.164 -1.238", "O -0.398 -1.238 -1.358", "O -1.186 0.034 0.656", "O -1.508 -1.282 1.223", "C -2.107 -1.206 2.417", "C -2.390 -2.579 2.964", "O -2.369 -0.162 2.986", "O 1.254 0.270 1.723", "O 1.816 -1.385 -0.155", "O 3.340 -0.029 -1.734", "H 1.685 1.940 -2.405", "H 1.701 3.745 -1.507", "H 2.036 2.081 -0.412", "H -1.458 3.117 -1.961", "H -0.984 2.963 0.333", "H -2.881 -0.174 -1.057", "H -1.492 0.271 -2.789", "H -0.264 -1.503 -2.280", "H 1.651 1.105 1.424", "H -3.443 -2.621 3.280", "H -1.761 -2.728 3.856", "H -2.182 -3.369 2.233", "H 0.314 0.303 1.387", "H 0.892 -1.364 -0.641", "H 2.461 -0.903 -0.787", "H 1.692 -0.760 0.651", "H 2.803 0.793 -1.823", "H 3.387 -0.401 -2.629"], "saddle 4": ["B 1.375 2.573 -1.260", "Si -0.612 2.331 -0.933", "Si -1.377 0.082 -1.328", "O -0.353 -1.326 -1.424", "O -1.238 0.041 0.485", "O -1.542 -1.333 1.189", "C -2.146 -1.177 2.359", "C -2.388 -2.506 3.032", "O -2.450 -0.100 2.849", "O 1.180 0.269 1.669", "O 1.834 -1.422 -0.148", "O 3.355 0.007 -1.658", "H 1.698 1.975 -2.296", "H 1.631 3.776 -1.390", "H 2.001 2.121 -0.294", "H -1.498 3.044 -1.926", "H -1.069 2.916 0.377", "H -2.830 -0.280 -1.329", "H -1.246 0.322 -2.856", "H -0.167 -1.577 -2.342", "H 1.593 1.085 1.336", "H -3.396 -2.504 3.471", "H -1.656 -2.608 3.850", "H -2.273 -3.351 2.341", "H 0.256 0.297 1.302", "H 0.928 -1.433 -0.660", "H 2.480 -0.914 -0.759", "H 1.662 -0.793 0.647", "H 2.809 0.823 -1.743", "H 3.440 -0.338 -2.562"], "saddle 5": ["B 0.463 1.914 -2.808", "Si -1.272 1.769 -1.785", "Si -1.753 -0.559 -1.276", "O -0.549 -1.672 -0.936", "O -1.314 0.394 0.672", "O -1.231 0.019 2.292", "C -0.572 -1.086 2.556", "C -0.527 -1.376 4.036", "O -0.031 -1.808 1.721", "O 2.562 -0.743 0.814", "O 1.956 -0.972 -1.884", "O 1.041 1.531 0.659", "H 1.420 1.820 -2.030", "H 0.517 1.023 -3.656", "H 0.473 3.029 -3.337", "H -2.548 1.907 -2.572", "H -1.459 2.749 -0.671", "H -3.053 -0.910 -0.648", "H -1.958 -0.870 -2.736", "H -0.317 -1.718 0.024", "H 2.462 -0.868 -0.161", "H -1.142 -0.680 4.619", "H 0.524 -1.302 4.357", "H -0.866 -2.410 4.194", "H 1.849 -1.286 1.195", "H 1.650 0.760 0.792", "H 1.797 -0.057 -2.183", "H 1.055 -1.292 -1.643", "H 1.234 1.824 -0.251", "H -0.408 0.872 0.647"]}, "run_times": ["search by a learned potential (OrbMol-v2) plus a model of solvation, 4 runs (30 atoms): 385 to 850 s each on 32 vCPUs (AMD EPYC, Intel Xeon).", "convergence of saddles, with the descents to their ends, by B3LYP-D4 in C-PCM water, in PySCF, 9 runs (30 atoms): 600 to 3,350 s each on 8 vCPUs (AMD EPYC).", "relaxation of the lowest candidates by B3LYP-D4 in C-PCM water, in PySCF, 4 runs (30 atoms): 469 to 551 s each on 8 vCPUs (AMD EPYC, Intel Xeon).", "vibrations by B3LYP-D4 in C-PCM water, in PySCF, 9 runs (30 atoms): 571 to 969 s each on 32 vCPUs (AMD EPYC, Intel Xeon).", "def2-TZVPD single points in PySCF, in four functionals in SMD water, and in ωB97M-V also in C-PCM and a vacuum, 12 runs (30 atoms): 550 to 930 s each on 8 vCPUs (AMD EPYC, Intel Xeon).", "search by a learned potential (OrbMol-v2) plus a model of solvation, 4 runs (12 to 18 atoms): 80 to 634 s each on 16 vCPUs (AMD EPYC).", "relaxation of the lowest candidates by B3LYP-D4 in C-PCM water, in PySCF, 5 runs (8 to 18 atoms): 30 to 246 s each on 4 vCPUs (AMD EPYC, Intel Xeon).", "vibrations by B3LYP-D4 in C-PCM water, in PySCF, 4 runs (8 to 13 atoms): 50 to 237 s each on 4 vCPUs (AMD EPYC).", "vibrations by B3LYP-D4 in C-PCM water, in PySCF (18 atoms): 214 s on 16 vCPUs (AMD EPYC).", "search by a learned potential (OrbMol-v2) plus a model of solvation, 2 runs (8 to 9 atoms): 22 to 279 s each on 4 vCPUs (AMD EPYC).", "def2-TZVPD single points in PySCF, in four functionals in SMD water, and in ωB97M-V also in C-PCM and a vacuum, 5 runs (8 to 18 atoms): 44 to 325 s each on 4 vCPUs (AMD EPYC, Intel Xeon)."]}